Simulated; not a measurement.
{"material": "amorphous SiO₂/largely crystalline HfO₂ with an oxide layer of 75% Ge and 25% Y", "family": "dipole layers between amorphous silica and largely crystalline hafnia", "design": {"dopant": "Ge", "codopant": "Y", "share": 25}, "added_cations_1e14_per_cm2": {"Ge": 5.44, "Y": 1.81}, "method": "Learned potentials made this structure. NEP89 quenched the two films, and PET-MAD relaxed them, and then, with every mass set to 25 u, melted the middle of the stack at 5000 K, held it at 3200 K for 4.5 ps, cooled it to 1400 K in 9 ps and then to 100 K, and relaxed it. r²SCAN at 500 eV (PAW, Γ point, dipole correction) then relaxed it for up to 12 steps, towards 0.12 eV/Å. Atoms tagged 0 stayed where the potentials put them, and those tagged 2 moved as one body. The undoped stacks' and crystalline oxides' values were calculated beforehand in the DFT code, with the same PAW files. A threshold shift is the vacuum step of a blank, which is the same stack with a layer of HfO₂, less this stack's.", "check_against_measurements": "This method missed its check: for six elements, differences between mean shifts were 0.32 V off, where 0.25 was allowed and predicting no change gives 0.44. That supports a large change's direction, and not its size. The other quantities are unchecked. No measured shift was compared for Ge. Measured with Y alone, in other stacks: −0.14 V for 0.1 nm of its oxide, and −0.22 V for 0.7 nm (Zheng et al., IEEE Transactions on Electron Devices, 2022).", "limits": "There is no silicon channel, gate metal or fixed charge, and the layer was put at the interface by hand. The potentials have no explicit long-range electrostatics. PET-MAD's energies favour large dipoles more than r²SCAN's do, so it probably exaggerates differences between layers. The slab's free faces can set its gap. The melt's height is fixed by an assumed volume for each oxide, which the added thickness mostly repeats.", "note": "This is one small glass. Its step scatters from glass to glass by 0.6 to 1.2 V, depending on the layer, so only the mean of many is a prediction. A state's shares are as the DFT code divides it among the atoms, and another division would give other shares.", "zero_of_the_shifts": "The blank only adds HfO₂ to HfO₂, which should shift nothing, yet its vacuum step lies 0.26 ± 0.05 V from that of the stack with no layer, for an unknown cause. So the zero of these shifts is unsure by about that much, and those from the blank were mostly more negative than the measured ones. This layer's mean shift is negative from the blank and positive from the stack with no layer, so the calculation doesn't show which way it moves a threshold.", "threshold_shift_of_all_cells_V": {"mean": -0.084, "standard_error": 0.071, "cells": 126, "mean_from_the_stack_with_no_layer": 0.177}, "r2SCAN": {"vacuum_step_hafnia_less_silica_eV": -1.734, "slab_gap_eV": 4.306, "highest_filled_state_shares": {"O": 0.95, "Si": 0.0, "Hf": 0.02, "Y": 0.0, "Ge": 0.02}, "lowest_empty_state_shares": {"O": 0.58, "Si": 0.0, "Hf": 0.16, "Y": 0.05, "Ge": 0.19}, "threshold_shift_V": 0.339, "largest_force_left_eV_per_angstrom": 0.068, "dopants": {"Ge": {"effective_coordination_number": 4.06, "oxygen_bond_angstrom": 1.772, "share_of_its_oxygens_on_Si": 0.0, "share_of_its_oxygens_on_Hf": 0.56}, "Y": {"effective_coordination_number": 3.97, "oxygen_bond_angstrom": 2.195, "share_of_its_oxygens_on_Si": 0.22, "share_of_its_oxygens_on_Hf": 0.56}}, "Si_O_Si_bridges": 47, "oxygens_on_one_Si": 2, "O_O_bonds": 0}, "structure_from_the_learned_potentials": {"cell_angstrom": [10.5, 10.5, 29.0], "elements": "O O Si O Si O O O O O Si Si O O O O O O O Si O O Si O O O O O Si O O O O Si O Si O Si O O Si O O O Si O O O Si O Si Si Si Si Si O O O O O O O O O Si Si Si Si O Si O Si O O O Hf O O O O O O O Hf Hf O O O O O Hf Hf O O O O O O Hf Hf O O Hf O Hf O O Hf Hf O Hf Hf O O Hf O Hf O O Hf O O O O O O Hf O Hf O O Hf O O O Hf O Hf Hf O O Hf Hf O O O Y O O O O O O O Ge Ge Ge O O Ge O Ge Ge Y O O O", "tags": "11101100100001111100010011001010101110101001101101000000001100000111111121221212111222211121221111211111122112211222122221212222112211121122211211111111111111111111111", "positions_angstrom": [[2.022, 3.406, 11.733], [10.198, 4.714, 9.356], [1.987, 0.661, 9.37], [2.556, 7.418, 8.568], [1.144, 2.037, 11.85], [5.359, 0.466, 14.274], [2.048, 0.667, 7.741], [3.734, 3.728, 5.807], [1.669, 9.584, 9.666], [0.396, 8.59, 7.523], [4.088, 7.032, 8.218], [5.14, 9.681, 6.689], [4.251, 5.845, 7.13], [1.963, 1.034, 12.776], [4.462, 10.043, 10.834], [8.147, 4.049, 12.263], [0.141, 7.388, 9.752], [0.719, 5.65, 11.552], [7.866, 5.01, 7.418], [4.957, 4.532, 6.492], [5.914, 10.472, 7.89], [8.195, 0.016, 9.166], [1.022, 4.642, 8.381], [4.654, 8.32, 7.428], [6.104, 1.504, 9.886], [6.498, 8.703, 9.979], [7.579, 8.41, 7.719], [7.849, 2.363, 8.158], [8.646, 2.52, 12.245], [9.134, 9.117, 5.647], [10.21, 2.366, 12.612], [1.551, 3.405, 7.469], [7.161, 4.232, 9.786], [1.189, 8.236, 8.872], [5.039, 1.713, 12.113], [10.127, 6.005, 10.401], [4.982, 7.799, 11.944], [7.139, 3.821, 8.238], [3.403, 5.654, 11.652], [9.204, 5.132, 5.275], [2.091, 4.882, 11.12], [6.347, 9.361, 5.613], [3.873, 10.435, 6.016], [2.211, 4.863, 9.476], [5.674, 9.088, 11.297], [7.524, 7.031, 5.532], [6.052, 5.504, 11.668], [0.916, 1.485, 10.299], [2.306, 0.413, 6.157], [3.378, 1.474, 9.781], [7.704, 5.474, 5.87], [7.001, 9.549, 8.713], [0.225, 5.644, 5.663], [2.143, 3.384, 5.927], [7.676, 8.526, 6.094], [5.615, 3.677, 7.709], [6.231, 4.824, 5.463], [2.024, 1.841, 5.424], [4.804, 6.583, 9.59], [8.56, 1.974, 10.743], [0.423, 7.21, 5.207], [0.58, 5.734, 7.257], [1.295, 9.807, 5.492], [1.266, 4.502, 5.098], [0.193, 8.676, 5.932], [4.778, 6.363, 11.205], [7.486, 5.014, 11.154], [7.686, 1.5, 9.511], [8.598, 6.176, 10.887], [6.2, 0.904, 12.969], [9.267, 5.217, 15.045], [4.707, 1.135, 10.608], [9.208, 6.851, 22.067], [7.242, 7.016, 13.83], [7.458, 9.604, 23.84], [5.711, 8.315, 23.461], [4.018, 0.276, 20.166], [2.212, 4.331, 21.877], [3.75, 5.506, 20.099], [3.962, 1.921, 23.899], [9.235, 5.245, 18.034], [5.416, 2.937, 17.722], [5.474, 8.41, 15.743], [9.214, 3.072, 23.465], [0.46, 0.487, 22.366], [5.716, 4.323, 21.88], [0.464, 1.921, 23.894], [5.639, 0.159, 18.158], [0.441, 0.31, 20.244], [9.596, 0.018, 18.05], [9.209, 8.316, 23.459], [9.321, 9.472, 19.791], [3.955, 9.605, 23.835], [7.459, 7.163, 23.887], [2.236, 2.653, 18.06], [4.382, 6.366, 14.186], [4.006, 2.96, 19.852], [7.486, 5.478, 20.225], [7.46, 5.732, 22.361], [3.93, 1.456, 18.331], [7.506, 10.299, 20.236], [1.768, 4.917, 14.85], [5.694, 9.504, 19.784], [0.295, 2.98, 19.703], [2.323, 9.252, 19.792], [3.957, 7.165, 23.887], [3.96, 4.36, 23.832], [2.127, 4.107, 19.631], [5.805, 10.304, 16.164], [0.455, 9.606, 23.831], [3.958, 5.734, 22.361], [7.56, 6.568, 17.935], [7.592, 2.915, 19.65], [7.464, 1.919, 23.902], [3.96, 0.487, 22.373], [0.462, 4.362, 23.828], [4.184, 6.802, 18.67], [5.714, 9.574, 21.882], [2.21, 6.853, 22.063], [5.714, 3.069, 23.467], [2.213, 1.601, 22.078], [0.075, 10.279, 15.452], [5.71, 6.847, 22.07], [2.221, 0.118, 18.311], [2.207, 9.577, 21.877], [9.212, 4.326, 21.877], [2.213, 3.073, 23.463], [5.713, 1.598, 22.085], [0.663, 1.414, 18.503], [0.347, 7.513, 16.644], [9.21, 1.602, 22.081], [7.461, 0.484, 22.374], [0.427, 5.512, 20.255], [8.883, 7.729, 18.931], [4.081, 8.248, 20.125], [2.209, 8.317, 23.456], [4.424, 3.768, 15.284], [5.87, 3.852, 19.792], [0.459, 5.736, 22.355], [7.464, 4.36, 23.835], [9.204, 9.576, 21.88], [9.102, 4.207, 19.818], [0.433, 6.841, 18.532], [0.46, 7.166, 23.883], [3.974, 0.736, 16.357], [6.617, 9.991, 12.255], [0.227, 4.367, 16.253], [2.39, 7.677, 18.407], [1.489, 5.143, 18.015], [0.546, 8.302, 19.978], [8.119, 7.529, 16.319], [7.589, 1.707, 13.198], [9.939, 7.883, 14.08], [3.89, 5.707, 16.827], [0.578, 8.547, 15.246], [8.734, 6.826, 14.798], [3.402, 5.219, 15.087], [7.686, 0.45, 15.939], [5.817, 5.297, 18.368], [5.883, 6.912, 14.918], [2.185, 8.842, 14.729], [5.252, 4.401, 16.749], [9.328, 0.579, 16.367], [3.011, 0.258, 14.4], [6.464, 5.588, 16.061], [6.034, 7.858, 18.577], [10.127, 2.15, 16.751]]}, "structure_after_r2SCAN": {"cell_angstrom": [10.5, 10.5, 29.0], "elements": "O O Si O Si O O O O O Si Si O O O O O O O Si O O Si O O O O O Si O O O O Si O Si O Si O O Si O O O Si O O O Si O Si Si Si Si Si O O O O O O O O O Si Si Si Si O Si O Si O O O Hf O O O O O O O Hf Hf O O O O O Hf Hf O O O O O O Hf Hf O O Hf O Hf O O Hf Hf O Hf Hf O O Hf O Hf O O Hf O O O O O O Hf O Hf O O Hf O O O Hf O Hf Hf O O Hf Hf O O O Y O O O O O O O Ge Ge Ge O O Ge O Ge Ge Y O O O", "tags": "11101100100001111100010011001010101110101001101101000000001100000111111121221212111222211121221111211111122112211222122221212222112211121122211211111111111111111111111", "positions_angstrom": [[2.029, 3.399, 11.76], [10.203, 4.701, 9.362], [2.014, 0.648, 9.38], [2.556, 7.418, 8.568], [1.186, 2.012, 11.92], [5.45, 0.52, 14.408], [2.048, 0.667, 7.741], [3.734, 3.728, 5.807], [1.684, 9.575, 9.665], [0.396, 8.59, 7.523], [4.088, 7.032, 8.218], [5.14, 9.681, 6.689], [4.251, 5.845, 7.13], [2.01, 1.073, 12.916], [4.479, 10.011, 10.825], [8.16, 4.016, 12.274], [0.148, 7.377, 9.749], [0.737, 5.648, 11.556], [7.866, 5.01, 7.418], [4.957, 4.532, 6.492], [5.914, 10.472, 7.89], [8.202, 0.013, 9.158], [1.022, 4.642, 8.381], [4.654, 8.32, 7.428], [6.131, 1.484, 9.932], [6.528, 8.713, 10.002], [7.579, 8.41, 7.719], [7.849, 2.363, 8.158], [8.671, 2.487, 12.242], [9.134, 9.117, 5.647], [10.226, 2.324, 12.631], [1.551, 3.405, 7.469], [7.166, 4.227, 9.79], [1.189, 8.236, 8.872], [5.039, 1.643, 12.163], [10.141, 5.995, 10.404], [4.985, 7.764, 11.953], [7.139, 3.821, 8.238], [3.432, 5.62, 11.658], [9.204, 5.132, 5.275], [2.103, 4.868, 11.13], [6.347, 9.361, 5.613], [3.873, 10.435, 6.016], [2.21, 4.854, 9.484], [5.678, 9.056, 11.317], [7.524, 7.031, 5.532], [6.081, 5.499, 11.685], [0.977, 1.437, 10.376], [2.306, 0.413, 6.157], [3.415, 1.449, 9.785], [7.704, 5.474, 5.87], [7.001, 9.549, 8.713], [0.225, 5.644, 5.663], [2.143, 3.384, 5.927], [7.676, 8.526, 6.094], [5.615, 3.677, 7.709], [6.231, 4.824, 5.463], [2.024, 1.841, 5.424], [4.816, 6.579, 9.588], [8.599, 1.978, 10.727], [0.423, 7.21, 5.207], [0.58, 5.734, 7.257], [1.295, 9.807, 5.492], [1.266, 4.502, 5.098], [0.193, 8.676, 5.932], [4.797, 6.337, 11.201], [7.509, 4.991, 11.164], [7.704, 1.497, 9.512], [8.617, 6.154, 10.907], [6.214, 0.869, 13.029], [9.394, 5.313, 15.273], [4.729, 1.104, 10.636], [9.392, 6.872, 22.334], [7.353, 7.092, 14.055], [7.642, 9.624, 24.107], [5.895, 8.335, 23.728], [4.196, 0.325, 20.429], [2.396, 4.352, 22.144], [3.95, 5.545, 20.371], [4.146, 1.942, 24.166], [9.389, 5.298, 18.291], [5.584, 3.002, 17.959], [5.626, 8.531, 15.971], [9.398, 3.093, 23.732], [0.644, 0.508, 22.633], [5.9, 4.343, 22.147], [0.648, 1.942, 24.161], [5.746, 0.161, 18.356], [0.626, 0.343, 20.502], [9.729, 0.094, 18.33], [9.393, 8.336, 23.726], [9.501, 9.513, 20.056], [4.139, 9.626, 24.102], [7.643, 7.184, 24.154], [2.397, 2.696, 18.335], [4.485, 6.478, 14.455], [4.185, 3.001, 20.094], [7.666, 5.517, 20.504], [7.644, 5.753, 22.628], [4.091, 1.503, 18.559], [7.679, 10.33, 20.497], [1.915, 4.983, 15.136], [5.865, 9.568, 20.026], [0.458, 3.019, 19.975], [2.495, 9.298, 20.055], [4.141, 7.186, 24.154], [4.144, 4.381, 24.099], [2.292, 4.147, 19.884], [5.926, 10.438, 16.33], [0.64, 9.627, 24.098], [4.142, 5.755, 22.628], [7.736, 6.647, 18.158], [7.755, 2.968, 19.922], [7.648, 1.94, 24.168], [4.145, 0.508, 22.64], [0.646, 4.382, 24.095], [4.373, 6.856, 18.954], [5.898, 9.594, 22.149], [2.395, 6.874, 22.33], [5.898, 3.09, 23.734], [2.397, 1.622, 22.345], [0.202, 10.325, 15.754], [5.894, 6.868, 22.337], [2.392, 0.158, 18.565], [2.392, 9.598, 22.144], [9.396, 4.347, 22.144], [2.397, 3.094, 23.73], [5.897, 1.619, 22.352], [0.828, 1.463, 18.764], [0.546, 7.522, 16.884], [9.395, 1.622, 22.348], [7.646, 0.505, 22.641], [0.602, 5.552, 20.521], [9.072, 7.79, 19.16], [4.263, 8.305, 20.389], [2.393, 8.338, 23.723], [4.593, 3.88, 15.525], [6.036, 3.911, 20.05], [0.643, 5.757, 22.622], [7.649, 4.38, 24.102], [9.388, 9.597, 22.147], [9.267, 4.255, 20.079], [0.612, 6.893, 18.796], [0.644, 7.186, 24.15], [4.107, 0.866, 16.548], [6.571, 9.929, 12.345], [0.336, 4.456, 16.494], [2.567, 7.714, 18.695], [1.641, 5.176, 18.279], [0.721, 8.344, 20.249], [8.284, 7.632, 16.552], [7.617, 1.661, 13.184], [10.079, 7.973, 14.331], [4.04, 5.757, 17.121], [0.724, 8.602, 15.51], [8.854, 6.921, 15.018], [3.542, 5.313, 15.376], [7.818, 0.596, 16.198], [6.009, 5.354, 18.623], [6.003, 7.016, 15.158], [2.321, 8.95, 14.988], [5.422, 4.477, 16.999], [9.462, 0.656, 16.646], [3.084, 0.363, 14.577], [6.598, 5.712, 16.319], [6.222, 7.904, 18.856], [10.292, 2.212, 17.022]]}, "run_times": ["melt and quench of 2 cells with the learned potential PET-MAD, 64 runs (167 atoms): 2,322 to 6,673 s each on 4 vCPUs (AMD EPYC, Intel Xeon).", "r²SCAN relaxation, 127 runs (167 atoms): 107 to 737 s each on 16 vCPUs (AMD EPYC, Intel Xeon).", "HSE06 single point, 4 runs (167 atoms): 471 to 529 s each on 16 vCPUs (AMD EPYC)."]}